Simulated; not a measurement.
{"formula": "Dy3CoAlS7", "space_group": "P6_3", "property": "altermagnetism and spin splitting", "method": {"name": "r²SCAN", "program": "our DFT code", "known_error": "Its classing of a given order agreed with a second analysis for all 137 antiferromagnets in our tests, so it is as sure as the calculated order and structure."}, "notes": ["These values belong to the calculated collinear order, which may well not be the real one, and another order would have others.", "The class leaves out the moments of the 4f electrons that are held in the core, and so holds only while those have no order of their own.", "The remaining notes are on the crystal's structure and ground state.", "Dy is calculated as trivalent, with its 4f electrons held in the core, so their moment and levels are left out. Its PAW file is pslibrary's, regenerated with an added f projector that was set by agreement with VASP.", "r²SCAN can choose the wrong magnetic order, or give one to a crystal that really has none."], "caution": "The crystal's structure or ground state is in some doubt; see the notes after the results.", "structure": {"cell": {"a": 9.568, "c": 6.14}, "sites": [["Dy", "6c", 0.1558, 0.3776, 0], ["Co", "2a", 0, 0, 0.3279], ["Al", "2b", "1/3", "2/3", 0.4256], ["S", "2b", "1/3", "2/3", 0.7885], ["S", "6c", 0.0902, 0.5683, 0.2709], ["S", "6c", 0.1026, 0.2358, 0.5924]], "relaxed_in": "r²SCAN", "starting_structure": "a calculated one from the Materials Project"}, "values": {"is_altermagnet_without_4f_moments": false, "largest_spin_moment_within_a_sphere_without_4f_moments_μB": 2.42, "best_other_order_less_best_altermagnet_meV_per_magnetic_atom": -20}, "ground_state": {"method": "r²SCAN", "program": "our DFT code", "energy_above_hull_meV_per_atom": 27, "magnetic_order_without_4f_moments": "antiferromagnetic", "kind_of_order_is_decided_in_this_method": false}, "notes_on_the_results": {"notes": ["In the calculated order, spins are parallel out to 9.21 Å, and opposed in 2/3 of the Co–Co pairs at 9.57 Å and in 2/3 at 10.05 Å. The real crystal's pattern can be another.", "It isn't an altermagnet, since a translation takes one spin's atoms to the other's, which makes the two spins' bands the same at every k-point. Of the orders that were searched, the best altermagnet lies 20 meV per Co higher. That compares the best order of each sort on the structure and k-points of the search's rougher runs, and so leaves out what each gains by relaxing.", "The remaining notes are on the crystal's structure and ground state.", "In its magnetic order, a distortion shifts atoms by up to 0.02 Å, which is averaged out in the structure that is given.", "Without a U, the gap in r²SCAN of a compound with moments on an open d shell can be several times too narrow."]}}